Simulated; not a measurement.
{"material": "amorphous Co₈₂Ta₁₈", "nominal_atomic_percent": {"Co": 82.0, "Ta": 18.0}, "how_its_cells_were_made": "The learned potential PET-OMat-S 1.0 cooled 4 melts of about 100 atoms (starting temperature 1800 to 2000 K) at 14 to 140 K/ps, with its pressure corrected to DFT's, to 45% of their starting temperature, and then to 300 K in a few ps. VASP, in r²SCAN at one k-point, with collinear spin from a ferromagnetic start, then relaxed each glass's atoms and volume at 0 K. So fast a quench leaves more disorder than a real glass has, and the composition may really crystallise or unmix.", "cell": "Number 1 of 4. One cell's values scatter about the glass's.", "atoms_in_the_cell": {"Co": 82, "Ta": 18}, "structure": {"method": "A learned potential's quench, relaxed in r²SCAN by VASP.", "cubic_cell_side_angstrom": 10.656, "positions_angstrom": {"Co": [[9.28, 3.97, 0.22], [4.57, 7.29, 2.0], [7.56, 2.14, 0.93], [4.4, 4.91, 0.75], [0.56, 4.64, 6.46], [3.92, 1.41, 6.34], [1.39, 8.35, 6.02], [2.61, 1.48, 4.37], [8.11, 10.27, 7.69], [0.56, 8.28, 10.34], [5.77, 3.42, 6.64], [4.77, 9.21, 0.64], [6.95, 0.79, 9.54], [10.06, 0.34, 3.63], [7.86, 1.93, 7.48], [9.65, 8.61, 7.11], [0.8, 0.07, 10.4], [4.71, 10.02, 5.09], [3.17, 0.75, 0.43], [1.02, 2.52, 10.64], [8.23, 9.44, 2.99], [5.09, 1.97, 8.34], [1.98, 6.1, 5.38], [9.12, 4.84, 5.2], [6.82, 8.05, 1.55], [6.14, 7.58, 3.94], [7.75, 4.43, 7.12], [9.12, 7.59, 9.29], [0.27, 5.27, 3.81], [0.94, 7.56, 3.68], [0.77, 9.58, 8.26], [8.34, 6.23, 0.7], [1.74, 9.8, 4.03], [3.6, 10.58, 2.77], [2.37, 3.99, 4.4], [7.69, 2.89, 5.06], [7.92, 6.96, 5.86], [5.46, 4.29, 9.06], [7.16, 10.32, 0.94], [4.3, 5.59, 5.44], [9.7, 2.84, 6.46], [7.23, 7.7, 7.91], [9.36, 0.15, 1.22], [3.29, 3.26, 9.84], [5.16, 1.28, 3.86], [9.58, 3.72, 8.55], [4.71, 10.59, 9.45], [1.87, 4.96, 0.04], [4.58, 3.25, 4.69], [10.57, 9.08, 2.27], [1.53, 2.47, 6.41], [6.45, 5.81, 2.23], [6.85, 9.09, 9.69], [5.76, 9.67, 2.91], [1.25, 3.85, 8.6], [10.38, 6.79, 5.59], [9.44, 6.03, 7.49], [8.89, 0.71, 5.69], [6.8, 4.35, 0.51], [7.4, 3.08, 9.34], [9.36, 9.99, 9.54], [10.38, 5.64, 9.69], [4.52, 5.1, 3.23], [5.71, 5.92, 7.46], [9.32, 1.69, 10.08], [3.55, 5.66, 9.01], [6.0, 3.28, 2.58], [3.41, 6.94, 7.05], [5.44, 7.9, 6.23], [7.8, 5.52, 9.18], [6.3, 1.14, 5.93], [9.9, 8.97, 4.76], [9.8, 2.23, 1.87], [3.1, 7.16, 10.63], [10.49, 1.33, 8.17], [8.91, 8.51, 0.75], [0.81, 3.86, 1.99], [5.37, 0.93, 1.51], [4.69, 8.15, 8.72], [5.29, 2.55, 0.03], [2.7, 9.32, 9.66], [5.81, 10.07, 7.48]], "Ta": [[5.85, 6.68, 10.31], [7.31, 9.37, 5.35], [6.63, 5.14, 4.71], [2.27, 8.77, 1.6], [0.02, 6.41, 1.38], [3.26, 9.49, 7.07], [3.33, 4.01, 7.12], [1.25, 0.9, 2.12], [8.56, 4.22, 2.62], [3.52, 7.96, 4.32], [7.7, 1.22, 3.26], [0.02, 2.71, 4.22], [8.7, 7.02, 3.38], [0.71, 0.21, 6.02], [2.37, 1.26, 8.57], [2.48, 5.86, 2.42], [3.37, 2.92, 2.08], [1.26, 6.9, 8.17]]}}, "density": {"method": "The volume that VASP's r²SCAN gave after the learned potential's quench.", "known_error": "Against 31 measured amorphous metals it was 3% high on average, and its root-mean-square error in a change was 9%.", "g_per_cm3": 11.1}}